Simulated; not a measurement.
{"formula": "Ag3Ga", "space_group": "Imm2", "property": "Bader charges", "method": {"name": "r²SCAN, with Bader's analysis of the density", "program": "our DFT code", "known_error": "In our tests on over 100 crystals, our DFT code's and VASP's mean charges of an element differed by 0.01 e in the median, and by about 0.3 e at most, in perchlorates, where our DFT code's match a calculation with all the electrons."}, "notes": ["A Bader charge is not an oxidation state: in a salt it's usually smaller, and in an alloy it also counts how the atoms share the space.", "Our own script averages the atoms' charges, and gives any maximum of the density on a bond between two like atoms of a non-metal or metalloid to those atoms.", "Electrons between the atoms, as in an electride, count as an atom's unless the density has a maximum there."], "caution": "The crystal's structure or ground state is in some doubt; see the notes after the results.", "structure": {"cell": {"a": 3.004, "b": 9.274, "c": 4.858}, "sites": [["Ag", "2a", 0, 0, 0], ["Ag", "4d", 0, 0.2417, 0.374], ["Ga", "2b", 0, 0.5, 0.0091]], "relaxed_in": "r²SCAN", "starting_structure": "a calculated one from the Alexandria database"}, "values": {"mean_charges_e": {"Ag": -0.08, "Ga": 0.24}, "mean_basin_volumes_Å3": {"Ag": 17.4, "Ga": 15.5}}, "ground_state": {"method": "r²SCAN", "program": "our DFT code", "energy_above_hull_meV_per_atom": 23, "magnetic_order": "none"}, "notes_on_the_results": {"notes": ["The remaining notes are on the crystal's structure and ground state.", "Another structure of this formula, one built by analogy with a form of Ag₃Al, in space group R3, lies 23 meV per atom below the crystal."]}, "run_times": {"this_property": ["Our DFT code, r²SCAN single point with Bader charges (4 atoms, 3,456 k-points): 42 s on 4 vCPUs (AMD EPYC)."]}}